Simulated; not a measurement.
{"material": "amorphous SiO₂/largely crystalline HfO₂ with an oxide layer of Po, at 10.9×10¹⁴ cations/cm²", "family": "thinner and thicker dipole layers between amorphous silica and largely crystalline hafnia", "design": {"dopant": "Po", "codopant": null, "share": 50, "cations": 12}, "added_cations_1e14_per_cm2": {"Po": 10.88}, "method": "Learned potentials made this structure. NEP89 quenched the two films, and PET-MAD relaxed them, and then, with every mass set to 25 u, melted the middle of the stack at 5000 K, held it at 3200 K for 4.5 ps, cooled it to 1400 K in 9 ps and then to 100 K, and relaxed it. r²SCAN at 500 eV (PAW, Γ point, dipole correction) then relaxed it for up to 12 steps, towards 0.12 eV/Å. Atoms tagged 0 stayed where the potentials put them, and those tagged 2 moved as one body. The undoped stacks' and crystalline oxides' values were calculated beforehand in the DFT code, with the same PAW files. A threshold shift is the vacuum step of a blank, which is the same stack with a layer of HfO₂, less this stack's. The blank's layer has as many cations as this one. What HSE06 adds to the blank is taken from a blank with eight. No cell was tested for whether bonds still join the silica to the hafnia.", "check_against_measurements": "At this dose the method failed its check. With La, Al and Y, mean shifts from the blank were 0.37 V off, where predicting no shift gives 0.29, though the three came out in the measured order. From the stack with no layer, which wasn't the check's zero, they were 0.20 V off. The measured values were interpolated or scaled from other doses, and the other elements and quantities are unchecked at this one. No measured shift was compared for Po.", "limits": "There is no silicon channel, gate metal or fixed charge, and the layer was put at the interface by hand. The potentials have no explicit long-range electrostatics. PET-MAD's energies favour large dipoles more than r²SCAN's do, so it probably exaggerates differences between layers. The slab's free faces can set its gap. The melt's height is fixed by an assumed volume for each oxide, which the added thickness mostly repeats.", "note": "This is one small glass. Its step scatters from glass to glass by 0.6 to 1.2 V, depending on the layer, so only the mean of many is a prediction. A state's shares are as the DFT code divides it among the atoms, and another division would give other shares.", "zero_of_the_shifts": "The blank only adds HfO₂ to HfO₂, which should shift nothing, yet its vacuum step lies 0.41 ± 0.05 V from that of the stack with no layer, for an unknown cause. So the zero of these shifts is unsure by about that much, and those from the blank were mostly more negative than the measured ones.", "threshold_shift_of_all_cells_V": {"mean": -0.994, "standard_error": 0.062, "cells": 125, "mean_from_the_stack_with_no_layer": -0.578}, "r2SCAN": {"vacuum_step_hafnia_less_silica_eV": 0.127, "slab_gap_eV": 2.064, "highest_filled_state_shares": {"O": 0.95, "Si": 0.0, "Hf": 0.05, "Po": 0.0}, "lowest_empty_state_shares": {"O": 0.5, "Si": 0.01, "Hf": 0.02, "Po": 0.47}, "threshold_shift_V": -0.871, "largest_force_left_eV_per_angstrom": 0.13, "dopants": {"Po": {"effective_coordination_number": 4.26, "oxygen_bond_angstrom": 2.132, "share_of_its_oxygens_on_Si": 0.51, "share_of_its_oxygens_on_Hf": 0.41}}, "Si_O_Si_bridges": 37, "oxygens_on_one_Si": 23, "O_O_bonds": 0}, "structure_from_the_learned_potentials": {"cell_angstrom": [10.5, 10.5, 31.0], "elements": "O O O Si O Si O Si O O O Si Si O Si O Si O O Si O O O Si Si O O O Si Si O Si O Si O Si O Si O Si O O Si O Si O O O O Si O O O O O O O O O O Si O Si O Si O O O O O Si O Hf Hf O Hf O O O O O O Hf O Hf Hf O Hf O Hf O O O O O Hf Hf Hf O O Hf O Hf O O O O Hf Hf O O O Hf O O O Hf O O Hf O O O Hf O O O O O O Hf O Hf O O O Hf O O Hf O O Hf O Po O O O O O Po O Po O Po Po O Po O O O O O O Po Po O Po Po O Po Po O O O O O O O O", "tags": "111010011010001111101001000000111001010101100100101101010011110010001110222112122122121111221112111212121121212122121122212221212111212212121221111111111111111111111111111111111111", "positions_angstrom": [[2.704, 5.822, 9.928], [8.219, 9.024, 11.335], [4.539, 0.413, 9.763], [3.048, 6.274, 8.406], [5.915, 5.907, 9.84], [3.704, 4.766, 5.941], [3.866, 1.414, 7.452], [5.297, 3.543, 12.422], [2.878, 0.999, 11.884], [5.513, 8.206, 5.326], [9.342, 7.811, 14.24], [8.765, 9.824, 6.259], [5.03, 0.634, 8.268], [2.208, 0.648, 5.503], [3.4, 10.421, 10.798], [4.064, 4.259, 11.682], [5.651, 7.274, 8.956], [5.656, 1.774, 15.405], [8.543, 1.631, 9.776], [8.962, 6.721, 6.45], [4.432, 2.505, 20.038], [8.94, 5.704, 7.73], [10.147, 10.12, 5.415], [1.499, 5.761, 14.922], [7.987, 1.631, 8.246], [7.657, 6.452, 5.48], [0.04, 3.918, 8.887], [5.44, 9.821, 7.377], [5.764, 9.775, 5.77], [8.961, 4.293, 8.527], [8.532, 5.771, 16.411], [6.112, 3.346, 15.315], [0.92, 1.391, 8.864], [3.611, 1.467, 5.851], [2.461, 5.691, 5.338], [8.198, 2.129, 18.538], [8.666, 0.412, 7.449], [9.717, 9.56, 11.397], [1.766, 6.825, 7.585], [0.975, 10.289, 9.043], [6.324, 6.992, 7.524], [8.258, 4.595, 9.939], [2.692, 4.522, 10.873], [6.371, 1.542, 8.319], [6.106, 6.777, 5.918], [5.411, 1.947, 12.277], [8.414, 3.063, 7.597], [5.112, 5.533, 5.515], [2.243, 9.764, 9.903], [1.471, 6.856, 5.976], [6.173, 8.498, 9.864], [10.196, 9.749, 9.865], [4.819, 0.511, 5.175], [1.518, 4.583, 11.996], [8.879, 8.308, 6.855], [6.628, 4.042, 11.66], [3.632, 4.993, 7.562], [3.628, 3.132, 5.529], [4.219, 9.43, 11.868], [0.21, 2.522, 11.145], [0.379, 8.152, 13.726], [2.037, 7.696, 18.659], [1.202, 9.896, 5.921], [1.726, 8.403, 5.442], [7.091, 5.328, 10.796], [1.096, 9.805, 7.526], [4.09, 7.516, 8.605], [7.354, 10.024, 5.442], [6.418, 10.18, 13.174], [7.59, 6.439, 11.843], [0.862, 2.772, 9.655], [10.402, 6.494, 5.708], [4.105, 9.343, 25.391], [9.362, 9.338, 25.404], [5.251, 0.59, 25.825], [3.219, 9.194, 21.742], [9.893, 3.109, 13.544], [0.325, 2.338, 24.007], [8.958, 1.818, 17.012], [5.577, 5.842, 24.006], [5.248, 4.092, 25.821], [6.882, 7.822, 22.216], [4.101, 5.839, 25.391], [8.107, 2.338, 23.82], [2.947, 2.435, 21.664], [1.442, 0.59, 24.289], [6.854, 3.785, 22.15], [8.69, 8.4, 18.456], [4.117, 0.608, 21.771], [5.72, 4.125, 20.57], [0.328, 9.339, 24.008], [8.103, 5.841, 23.82], [9.803, 9.403, 19.827], [4.75, 10.267, 17.613], [6.628, 5.787, 19.87], [1.437, 7.588, 24.285], [2.866, 5.699, 21.706], [9.991, 4.781, 19.578], [1.061, 9.245, 14.697], [2.811, 0.594, 25.764], [0.434, 0.612, 20.441], [0.004, 7.584, 25.819], [5.788, 7.448, 20.637], [5.247, 7.59, 25.822], [7.056, 0.907, 18.183], [6.899, 0.594, 21.91], [8.066, 0.59, 25.782], [0.609, 7.756, 20.411], [4.102, 2.339, 25.393], [1.615, 0.826, 22.16], [2.85, 5.836, 23.802], [9.84, 9.18, 17.065], [1.439, 4.088, 24.286], [2.856, 9.35, 23.804], [1.718, 2.229, 19.96], [5.582, 9.342, 24.012], [8.323, 2.344, 21.638], [2.328, 0.469, 16.205], [2.808, 4.091, 25.76], [9.359, 2.335, 25.403], [0.322, 5.837, 24.003], [6.58, 6.638, 14.904], [8.062, 7.59, 25.777], [6.693, 4.09, 24.302], [0.004, 4.086, 25.821], [4.227, 7.384, 21.954], [2.855, 2.337, 23.803], [9.701, 7.774, 21.804], [2.808, 7.592, 25.754], [9.574, 6.735, 19.131], [8.418, 9.206, 21.71], [1.256, 5.719, 20.221], [9.357, 5.836, 25.402], [9.478, 0.553, 21.905], [8.061, 4.089, 25.776], [8.111, 9.347, 23.821], [9.48, 3.689, 16.401], [0.009, 0.587, 25.824], [1.78, 7.551, 22.105], [6.697, 0.591, 24.306], [0.774, 2.578, 15.906], [5.582, 2.34, 24.013], [6.692, 7.591, 24.303], [8.521, 3.818, 18.271], [6.43, 6.193, 16.937], [4.757, 9.308, 15.212], [7.072, 2.62, 19.892], [4.628, 9.125, 20.222], [0.009, 5.154, 15.214], [4.07, 5.745, 19.954], [0.146, 0.231, 16.043], [5.384, 3.946, 13.975], [8.473, 5.944, 14.299], [7.058, 8.41, 17.235], [3.302, 9.079, 16.642], [2.838, 5.97, 18.142], [1.73, 4.03, 22.203], [6.415, 8.419, 11.948], [9.663, 0.416, 12.328], [1.743, 9.491, 20.408], [7.316, 8.796, 19.951], [5.576, 4.242, 16.576], [7.734, 3.564, 15.187], [2.371, 4.446, 14.534], [5.543, 0.623, 20.226], [1.964, 2.374, 17.758], [0.267, 8.617, 12.175], [4.515, 0.483, 13.438], [8.794, 2.17, 11.798], [2.38, 3.251, 9.906], [6.446, 10.368, 16.426], [1.413, 3.009, 13.356], [1.3, 6.822, 13.711], [4.218, 4.144, 21.941], [9.266, 1.68, 19.697], [9.493, 3.89, 21.19], [4.432, 7.121, 17.444], [0.745, 0.787, 18.116], [0.566, 3.98, 18.01], [2.167, 6.562, 16.136]]}, "structure_after_r2SCAN": {"cell_angstrom": [10.5, 10.5, 31.0], "elements": "O O O Si O Si O Si O O O Si Si O Si O Si O O Si O O O Si Si O O O Si Si O Si O Si O Si O Si O Si O O Si O Si O O O O Si O O O O O O O O O O Si O Si O Si O O O O O Si O Hf Hf O Hf O O O O O O Hf O Hf Hf O Hf O Hf O O O O O Hf Hf Hf O O Hf O Hf O O O O Hf Hf O O O Hf O O O Hf O O Hf O O O Hf O O O O O O Hf O Hf O O O Hf O O Hf O O Hf O Po O O O O O Po O Po O Po Po O Po O O O O O O Po Po O Po Po O Po Po O O O O O O O O", "tags": "111010011010001111101001000000111001010101100100101101010011110010001110222112122122121111221112111212121121212122121122212221212111212212121221111111111111111111111111111111111111", "positions_angstrom": [[2.724, 5.792, 9.924], [8.106, 9.28, 11.229], [4.553, 0.458, 9.766], [3.048, 6.274, 8.406], [5.929, 5.932, 9.869], [3.704, 4.766, 5.941], [3.866, 1.414, 7.452], [5.349, 3.504, 12.389], [2.931, 1.129, 11.889], [5.513, 8.206, 5.326], [9.091, 7.75, 14.224], [8.765, 9.824, 6.259], [5.03, 0.634, 8.268], [2.208, 0.648, 5.503], [3.421, 10.519, 10.829], [4.156, 4.161, 11.542], [5.651, 7.282, 8.952], [5.661, 1.613, 15.326], [8.544, 1.615, 9.766], [8.962, 6.721, 6.45], [4.204, 2.391, 19.96], [8.94, 5.704, 7.73], [10.147, 10.12, 5.415], [1.243, 5.676, 14.902], [7.987, 1.631, 8.246], [7.657, 6.452, 5.48], [0.04, 3.918, 8.887], [5.44, 9.821, 7.377], [5.764, 9.775, 5.77], [8.961, 4.293, 8.527], [8.336, 5.696, 16.434], [5.986, 3.215, 15.288], [0.89, 1.394, 8.81], [3.611, 1.467, 5.851], [2.461, 5.691, 5.338], [7.979, 2.01, 18.498], [8.666, 0.412, 7.449], [9.668, 9.599, 11.374], [1.766, 6.825, 7.585], [0.989, 10.302, 9.04], [6.324, 6.992, 7.524], [8.219, 4.542, 9.941], [2.743, 4.454, 10.824], [6.371, 1.542, 8.319], [6.106, 6.777, 5.918], [5.648, 1.93, 12.197], [8.414, 3.063, 7.597], [5.112, 5.533, 5.515], [2.254, 9.847, 9.943], [1.471, 6.856, 5.976], [6.143, 8.527, 9.836], [10.217, 9.755, 9.866], [4.819, 0.511, 5.175], [1.609, 4.505, 11.981], [8.879, 8.308, 6.855], [6.701, 4.247, 11.88], [3.632, 4.993, 7.562], [3.628, 3.132, 5.529], [4.275, 9.52, 11.86], [0.197, 2.506, 11.102], [0.138, 8.053, 13.727], [1.851, 7.655, 18.583], [1.202, 9.896, 5.921], [1.726, 8.403, 5.442], [7.139, 5.396, 10.812], [1.096, 9.805, 7.526], [4.09, 7.516, 8.605], [7.354, 10.024, 5.442], [6.483, 10.114, 13.272], [7.715, 6.584, 11.726], [0.86, 2.757, 9.625], [10.402, 6.494, 5.708], [3.877, 9.24, 25.331], [9.134, 9.236, 25.343], [5.023, 0.487, 25.765], [3.039, 9.064, 21.712], [9.828, 3.138, 13.415], [0.097, 2.235, 23.946], [8.707, 1.726, 16.936], [5.349, 5.739, 23.946], [5.02, 3.99, 25.76], [6.672, 7.721, 22.139], [3.873, 5.737, 25.33], [7.879, 2.236, 23.76], [2.735, 2.33, 21.624], [1.214, 0.487, 24.228], [6.625, 3.657, 22.041], [8.476, 8.288, 18.442], [3.908, 0.493, 21.72], [5.491, 4.001, 20.475], [0.1, 9.237, 23.948], [7.875, 5.739, 23.759], [9.64, 9.298, 19.713], [4.532, 10.118, 17.502], [6.391, 5.684, 19.706], [1.209, 7.486, 24.224], [2.658, 5.589, 21.665], [9.792, 4.681, 19.566], [0.84, 9.11, 14.721], [2.583, 0.492, 25.704], [0.223, 0.499, 20.402], [-0.224, 7.482, 25.758], [5.577, 7.354, 20.578], [5.019, 7.488, 25.761], [6.883, 0.701, 18.155], [6.679, 0.498, 21.838], [7.838, 0.488, 25.721], [0.424, 7.67, 20.352], [3.874, 2.237, 25.333], [1.377, 0.779, 22.084], [2.622, 5.734, 23.741], [9.36, 9.216, 16.922], [1.211, 3.985, 24.226], [2.628, 9.248, 23.743], [1.499, 2.126, 19.865], [5.354, 9.24, 23.951], [8.102, 2.238, 21.601], [2.16, 0.363, 16.132], [2.58, 3.989, 25.699], [9.131, 2.233, 25.343], [0.094, 5.734, 23.943], [6.338, 6.496, 14.932], [7.834, 7.488, 25.716], [6.465, 3.988, 24.242], [-0.224, 3.984, 25.76], [4.046, 7.264, 21.908], [2.627, 2.235, 23.742], [9.504, 7.688, 21.721], [2.58, 7.489, 25.693], [9.379, 6.628, 19.063], [8.207, 9.102, 21.69], [1.054, 5.628, 20.139], [9.129, 5.734, 25.342], [9.26, 0.437, 21.841], [7.833, 3.987, 25.716], [7.883, 9.245, 23.76], [9.299, 3.606, 16.397], [-0.219, 0.484, 25.763], [1.594, 7.446, 22.023], [6.469, 0.489, 24.245], [0.554, 2.465, 15.878], [5.354, 2.238, 23.952], [6.464, 7.488, 24.243], [8.335, 3.714, 18.239], [6.176, 6.024, 16.976], [4.518, 9.265, 15.026], [6.85, 2.49, 19.785], [4.435, 9.016, 20.155], [-0.237, 5.041, 15.161], [3.84, 5.679, 19.855], [-0.076, 0.178, 16.011], [5.158, 3.773, 13.975], [8.251, 5.876, 14.36], [6.776, 8.228, 17.255], [3.091, 9.008, 16.449], [2.606, 5.917, 18.097], [1.528, 3.927, 22.11], [6.441, 8.448, 11.887], [9.697, 0.448, 12.327], [1.558, 9.405, 20.381], [7.115, 8.712, 19.898], [5.435, 4.022, 16.588], [7.588, 3.526, 15.093], [2.158, 4.371, 14.557], [5.327, 0.505, 20.203], [1.745, 2.276, 17.747], [0.066, 8.545, 12.181], [4.659, 0.507, 13.437], [8.783, 2.159, 11.758], [2.386, 3.219, 9.837], [6.299, 10.153, 16.462], [1.337, 2.963, 13.309], [1.018, 6.697, 13.66], [4.022, 4.057, 21.858], [9.07, 1.57, 19.627], [9.28, 3.776, 21.149], [4.219, 6.951, 17.268], [0.539, 0.673, 18.032], [0.384, 3.887, 17.973], [1.852, 6.5, 16.117]]}, "run_times": ["melt and quench of 2 cells with the learned potential PET-MAD, 64 runs (180 atoms): 2,282 to 5,614 s each on 4 vCPUs (AMD EPYC, Intel Xeon).", "r²SCAN relaxation, 125 runs (180 atoms): 620 to 2,383 s each on 16 vCPUs (AMD EPYC, Intel Xeon).", "HSE06 single point, 4 runs (180 atoms): 995 to 1,113 s each on 16 vCPUs (AMD EPYC)."]}